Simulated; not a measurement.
{"formula": "Mg2Pb", "space_group": "Fm-3m", "property": "sound speeds, the Debye temperature, and rough estimates of the thermal conductivity", "method": {"name": "Christoffel's equation for sound, starting from the crystal as relaxed in revPBE", "program": "dft", "run_in": "revPBE", "by_quantity": ["Debye temperature, longitudinal speed of sound, transverse speed of sound: revPBE, from the elastic constants"], "in_general": "The elastic constants, from strained cells in the ground state's own method, give the speeds and the Debye temperature. Cahill's model gives the conductivity of a glass, and Slack's formula a rough one for the crystal, with no scattering calculated and the anharmonicity guessed from Poisson's ratio. In our test on 51 measured crystals, with r²SCAN's elastic constants, Slack's was typically off by a factor of 2.6, either way. The ground state's own program gives the stresses. Our own scripts fit the elastic constants to them, and apply the published formulas."}, "structure": {"cell": {"a": 6.981}, "sites": [["Mg", "8c", 0.25, 0.25, 0.25], ["Pb", "4a", 0, 0, 0]], "relaxed_in": "revPBE", "starting_structure": "a measured one from the Crystallography Open Database"}, "values": {"longitudinal_sound_speed_of_a_polycrystal_in_km/s": 3.52, "shear_sound_speed_of_a_polycrystal_in_km/s": 2.09, "Debye_mean_of_the_sound_speeds_in_km/s": 2.31, "highest_sound_speed_in_any_direction_in_km/s": 3.63, "lowest_sound_speed_in_any_direction_in_km/s": 1.9, "acoustic_impedance_of_a_polycrystal_in_MRayl": 17.6, "Debye_temperature_from_the_elastic_constants_in_K": 225, "least_lattice_thermal_conductivity_at_300_K_by_Cahill's_model_in_W/(m_K)": 0.44, "lattice_thermal_conductivity_at_300_K_by_Slack's_formula_in_W/(m_K)": null}, "notes_on_the_results": {"notes": ["Sound, from the elastic constants by the DFT code's revPBE: in a polycrystal 3.52 km/s lengthwise and 2.09 in shear, from a bulk modulus of 32.8 GPa, a shear modulus of 21.8 GPa and a density of 4.99 g/cm³. Its acoustic impedance is 17.6 MRayl.", "The three waves' speeds in km/s are 3.37, 2.23 and 2.23 along a. Over all directions they range from 1.90 to 3.63.", "Debye temperature: 225 K, from a mean speed of 2.31 km/s, which is over the single crystal's directions and weights the slowest waves most.", "Cahill's model gives 0.44 W/(m K) at 300 K for the conductivity that its lattice would have as a glass, which is roughly the least that it could have.", "In revPBE it is a metal, whose electrons carry and scatter heat, so Slack's estimate is left out."]}, "run_times": {"this_calculation": ["revPBE relaxation in a fixed cell for the elastic constants, 2 runs (3 atoms, 15×15×15 k-mesh, 3 steps): 10 to 30 s each on 16 vCPUs (Intel Xeon)."]}}